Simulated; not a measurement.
{"formula": "Ba5Al5Sb", "space_group": "P-6m2", "property": "Bader charges", "method": {"name": "r²SCAN, with Bader's analysis of the density", "program": "our DFT code", "known_error": "In our tests on over 100 crystals, our DFT code's and VASP's mean charges of an element differed by 0.01 e in the median, and by about 0.3 e at most, in perchlorates, where our DFT code's match a calculation with all the electrons."}, "notes": ["Sites are numbered by element in the order of the structure's list, and are given only where an element's atoms differ by 0.05 e or more.", "A Bader charge is not an oxidation state: in a salt it's usually smaller, and in an alloy it also counts how the atoms share the space.", "Our own script averages the atoms' charges, and gives any maximum of the density on a bond between two like atoms of a non-metal or metalloid to those atoms.", "Electrons between the atoms, as in an electride, count as an atom's unless the density has a maximum there.", "The values leave out spin–orbit coupling."], "caution": "The crystal's structure or ground state is in some doubt; see the notes after the results.", "values": {"mean_charges_e": {"Ba": 1.08, "Al": -0.69, "Sb": -1.93}, "charges_of_unlike_sites_e": {"Ba1": 1.16, "Ba2": 1.03, "Ba3": 1.09, "Al1": -0.93, "Al2": -0.53}, "mean_basin_volumes_Å3": {"Ba": 30.9, "Al": 28.2, "Sb": 60.2}}, "structure": {"cell": {"a": 6.05, "c": 11.221}, "sites": [["Ba", "1a", 0, 0, 0], ["Ba", "2h", "1/3", "2/3", 0.3234], ["Ba", "2i", "2/3", "1/3", 0.2153], ["Al", "2g", 0, 0, 0.3224], ["Al", "3k", 0.8229, 0.1771, 0.5], ["Sb", "1c", "1/3", "2/3", 0]], "relaxed_in": "r²SCAN", "starting_structure": "a calculated one, made by putting other elements into a structure from the Materials Project or the Crystallography Open Database and relaxing it with the learned potential PET-OMat"}, "ground_state": {"method": "r²SCAN", "program": "our DFT code", "energy_above_hull_meV_per_atom": 0, "magnetic_order": "none"}, "notes_on_the_results": {"notes": ["The remaining notes are on the crystal's structure and ground state.", "The ground state's bands, in r²SCAN, touch or overlap only slightly, and that functional can close a real gap."]}, "run_times": {"this_property": ["Our DFT code, r²SCAN single point with Bader charges (11 atoms, 320 k-points): 32 s on 4 vCPUs (AMD EPYC)."]}}